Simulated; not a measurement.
{"material": "amorphous SiO₂/largely crystalline HfO₂ with an oxide layer of 50% Dy and 50% La", "family": "dipole layers between amorphous silica and largely crystalline hafnia", "design": {"dopant": "La", "codopant": "Dy", "share": 50}, "added_cations_1e14_per_cm2": {"Dy": 3.63, "La": 3.63}, "method": "Learned potentials made this structure. NEP89 quenched the two films, and PET-MAD relaxed them, and then, with every mass set to 25 u, melted the middle of the stack at 5000 K, held it at 3200 K for 4.5 ps, cooled it to 1400 K in 9 ps and then to 100 K, and relaxed it. r²SCAN in our DFT code at 500 eV (PAW, Γ point, dipole correction) then relaxed it for up to 12 steps, towards 0.12 eV/Å. Atoms tagged 0 stayed where the potentials put them, and those tagged 2 moved as one body. The undoped stacks' and crystalline oxides' values were calculated beforehand in our DFT code, with the same PAW files. A threshold shift is the vacuum step of a blank, which is the same stack with a layer of HfO₂, less this stack's. The learned potential is poor for open 4f shells, so it melted Y in place of Dy, and only the DFT relaxation tells the two apart. There Dy is trivalent, with its 4f electrons held in the core, so their levels are left out of the gap.", "check_against_measurements": "This method missed its check: for six elements, differences between mean shifts were 0.32 V off, where 0.25 was allowed and predicting no change gives 0.44. That supports a large change's direction, and not its size. The other quantities are unchecked. Measured with Dy alone, in other stacks: about −0.25 V from a 1 nm cap, of which an unknown share reached the interface (Van Elshocht et al., Journal of Vacuum Science and Technology B 27, 209, 2009).", "limits": "There is no silicon channel, gate metal or fixed charge, and the layer was put at the interface by hand. The potentials have no explicit long-range electrostatics. PET-MAD's energies favour large dipoles more than r²SCAN's do, so it probably exaggerates differences between layers. The slab's free faces can set its gap. The melt's height is fixed by an assumed volume for each oxide, which the added thickness mostly repeats.", "note": "This is one small glass. Its step scatters from glass to glass by 0.6 to 1.2 V, depending on the layer, so only the mean of many is a prediction. A state's shares are as our DFT code divides it among the atoms, and another division would give other shares.", "caution": "Some of these results are doubtful; see the notes after them.", "zero_of_the_shifts": "The blank only adds HfO₂ to HfO₂, which should shift nothing, yet its vacuum step lies 0.26 ± 0.05 V from that of the stack with no layer, for an unknown cause. So the zero of these shifts is unsure by about that much, and those from the blank were mostly more negative than the measured ones.", "threshold_shift_of_all_cells_V": {"mean": -0.479, "standard_error": 0.073, "cells": 128, "mean_from_the_stack_with_no_layer": -0.215}, "r2SCAN": {"vacuum_step_hafnia_less_silica_eV": -0.986, "slab_gap_eV": 4.098, "highest_filled_state_shares": {"O": 0.94, "Si": 0.0, "Hf": 0.05, "La": 0.0, "Dy": 0.0}, "lowest_empty_state_shares": {"O": 0.4, "Si": 0.0, "Hf": 0.59, "La": 0.01, "Dy": 0.01}, "threshold_shift_V": -0.694, "largest_force_left_eV_per_angstrom": 0.086, "dopants": {"Dy": {"effective_coordination_number": 5.12, "oxygen_bond_angstrom": 2.238, "share_of_its_oxygens_on_Si": 0.4, "share_of_its_oxygens_on_Hf": 0.6}, "La": {"effective_coordination_number": 5.5, "oxygen_bond_angstrom": 2.439, "share_of_its_oxygens_on_Si": 0.42, "share_of_its_oxygens_on_Hf": 0.63}}, "Si_O_Si_bridges": 42, "oxygens_on_one_Si": 12, "O_O_bonds": 0}, "structure_from_the_learned_potentials": {"cell_angstrom": [10.5, 10.5, 29.0], "elements": "O O Si O O Si O Si Si O O O Si O O O O O O O O O O Si O O O O O Si Si O Si Si O O O O Si O O O O Si Si O Si Si Si O O Si Si O Si O O O Si O O O Si O Si O O Si O O O Si O O Hf O O O Hf O Hf O O O O O O Hf O O Hf O O O O O Hf O Hf O Hf O Hf O Hf Hf O Hf Hf Hf O Hf O O Hf O O Hf O Hf O Hf O O O O O O O O Hf Hf O Hf O O O O Hf O Hf O O O O La O O O O La La Dy O Dy O Dy Dy O O O O O La", "tags": "10111001000001111011110001100110010111100010001010000010110100100001101012122121121112211211112112221122221222212121212211221221111211122221121211111111111111111111", "positions_angstrom": [[6.412, 7.333, 10.815], [4.267, 9.809, 8.622], [3.357, 1.387, 13.291], [8.581, 9.863, 13.866], [3.969, 1.624, 14.716], [1.011, 0.326, 6.575], [6.202, 9.382, 6.702], [4.888, 0.637, 10.828], [4.406, 6.244, 7.043], [1.91, 1.123, 5.473], [3.037, 5.492, 7.434], [6.726, 3.792, 5.014], [10.164, 8.204, 6.462], [1.146, 6.82, 9.88], [8.29, 9.081, 11.297], [2.577, 10.476, 12.953], [7.965, 2.34, 11.634], [7.624, 4.59, 7.432], [1.962, 9.734, 10.351], [4.537, 1.566, 12.152], [2.16, 2.533, 12.888], [3.523, 1.146, 9.968], [8.337, 10.475, 7.692], [10.288, 6.881, 9.004], [7.386, 8.302, 8.741], [2.123, 3.956, 9.224], [4.918, 9.55, 11.274], [5.408, 3.419, 7.296], [9.9, 5.67, 7.998], [1.639, 9.607, 11.943], [5.154, 5.604, 13.246], [10.489, 1.35, 7.28], [3.357, 1.663, 6.0], [2.208, 6.86, 11.087], [8.288, 2.269, 6.36], [2.151, 5.526, 11.974], [3.684, 7.294, 10.499], [4.861, 7.218, 12.808], [7.803, 7.933, 10.246], [9.252, 4.658, 5.51], [2.946, 2.609, 7.281], [0.332, 9.541, 5.849], [4.761, 4.614, 12.061], [2.288, 4.052, 7.609], [7.985, 3.82, 6.042], [8.599, 2.178, 8.996], [7.401, 2.333, 10.146], [4.647, 9.438, 7.081], [2.821, 10.385, 9.133], [0.233, 6.815, 5.827], [1.908, 10.267, 7.799], [6.268, 4.406, 8.285], [8.918, 1.454, 7.599], [4.84, 5.424, 5.678], [0.917, 2.974, 14.0], [10.433, 8.205, 8.076], [0.09, 9.918, 12.243], [6.548, 3.697, 9.707], [7.622, 9.087, 7.355], [9.06, 6.915, 10.09], [4.16, 0.255, 6.228], [5.475, 5.844, 8.252], [9.245, 9.026, 12.644], [4.175, 7.852, 6.834], [10.364, 5.351, 6.465], [8.543, 8.26, 6.303], [1.026, 4.237, 6.608], [4.976, 7.883, 11.33], [1.9, 8.022, 12.257], [4.233, 2.712, 5.084], [6.243, 1.123, 10.106], [5.255, 3.833, 5.699], [9.591, 0.358, 17.52], [6.582, 0.769, 23.926], [7.426, 5.685, 19.912], [6.585, 4.268, 23.936], [1.331, 0.767, 23.926], [5.895, 10.135, 17.55], [2.626, 9.509, 23.557], [7.83, 3.749, 19.731], [4.157, 6.167, 19.571], [9.352, 2.517, 22.167], [10.466, 5.811, 15.532], [9.353, 3.949, 17.132], [2.463, 8.293, 15.857], [9.024, 7.769, 23.978], [6.63, 6.015, 21.974], [1.921, 2.797, 19.954], [5.62, 7.491, 20.294], [6.627, 9.518, 21.969], [0.881, 6.059, 19.851], [9.7, 8.227, 17.317], [2.69, 0.99, 20.076], [2.592, 7.3, 20.01], [6.631, 2.525, 21.972], [7.889, 8.859, 19.153], [9.23, 6.304, 17.257], [1.379, 6.013, 21.974], [2.629, 2.512, 23.56], [6.583, 7.77, 23.927], [6.164, 2.526, 19.676], [5.608, 8.197, 15.869], [7.878, 9.515, 23.552], [4.099, 9.511, 22.167], [10.465, 0.766, 22.452], [7.879, 2.515, 23.556], [5.284, 0.831, 20.419], [7.879, 6.016, 23.559], [2.628, 6.01, 23.562], [10.464, 7.766, 22.453], [3.772, 7.763, 23.984], [4.09, 8.692, 17.04], [3.777, 4.261, 23.986], [1.739, 3.888, 15.068], [5.213, 7.763, 22.456], [10.308, 0.707, 20.252], [4.101, 6.013, 22.173], [0.744, 4.121, 16.824], [1.331, 7.762, 23.929], [10.468, 4.266, 22.457], [5.431, 4.548, 20.25], [2.443, 9.532, 20.051], [9.024, 0.763, 23.977], [9.35, 9.517, 22.161], [7.11, 5.967, 17.996], [3.772, 0.758, 23.98], [1.381, 2.522, 21.973], [4.16, 9.167, 19.071], [0.249, 4.075, 20.338], [0.118, 7.955, 20.361], [6.154, 9.679, 19.598], [5.218, 4.265, 22.46], [2.765, 4.604, 19.717], [5.142, 1.249, 16.442], [0.96, 5.774, 17.863], [4.104, 2.515, 22.173], [1.377, 9.514, 21.97], [9.027, 4.264, 23.98], [5.213, 0.763, 22.454], [1.122, 2.587, 18.101], [9.787, 9.494, 19.112], [1.334, 4.265, 23.934], [7.489, 1.116, 19.248], [9.352, 6.016, 22.17], [6.876, 1.106, 15.403], [8.434, 1.724, 13.762], [1.33, 9.504, 18.472], [5.324, 2.62, 17.834], [9.618, 7.522, 13.05], [9.297, 6.088, 19.337], [2.075, 6.526, 14.504], [1.175, 10.405, 16.356], [3.098, 3.719, 11.09], [4.271, 6.614, 17.652], [8.898, 5.749, 13.955], [10.103, 3.75, 13.433], [9.314, 2.265, 18.882], [5.924, 6.094, 16.102], [4.226, 5.557, 14.613], [8.009, 6.795, 15.691], [6.666, 5.378, 13.846], [3.456, 0.126, 16.759], [0.342, 1.627, 14.701], [7.76, 9.35, 16.247]]}, "structure_after_r2SCAN": {"cell_angstrom": [10.5, 10.5, 29.0], "elements": "O O Si O O Si O Si Si O O O Si O O O O O O O O O O Si O O O O O Si Si O Si Si O O O O Si O O O O Si Si O Si Si Si O O Si Si O Si O O O Si O O O Si O Si O O Si O O O Si O O Hf O O O Hf O Hf O O O O O O Hf O O Hf O O O O O Hf O Hf O Hf O Hf O Hf Hf O Hf Hf Hf O Hf O O Hf O O Hf O Hf O Hf O O O O O O O O Hf Hf O Hf O O O O Hf O Hf O O O O La O O O O La La Dy O Dy O Dy Dy O O O O O La", "tags": "10111001000001111011110001100110010111100010001010000010110100100001101012122121121112211211112112221122221222212121212211221221111211122221121211111111111111111111", "positions_angstrom": [[6.457, 7.355, 10.833], [4.267, 9.809, 8.622], [3.296, 1.399, 13.179], [8.604, 9.968, 13.786], [3.844, 1.794, 14.586], [1.011, 0.326, 6.575], [6.202, 9.382, 6.702], [4.897, 0.636, 10.772], [4.406, 6.244, 7.043], [1.91, 1.123, 5.473], [3.037, 5.492, 7.434], [6.726, 3.792, 5.014], [10.164, 8.204, 6.462], [1.174, 6.817, 9.813], [8.309, 9.172, 11.216], [2.597, 10.438, 12.928], [7.907, 2.34, 11.618], [7.624, 4.59, 7.432], [1.974, 9.753, 10.321], [4.521, 1.557, 12.088], [2.073, 2.469, 12.673], [3.53, 1.175, 9.911], [8.337, 10.475, 7.692], [10.288, 6.881, 9.004], [7.386, 8.302, 8.741], [2.055, 3.951, 9.192], [4.929, 9.554, 11.227], [5.408, 3.419, 7.296], [9.9, 5.67, 7.998], [1.66, 9.586, 11.902], [5.115, 5.533, 13.034], [10.489, 1.35, 7.28], [3.357, 1.663, 6.0], [2.258, 6.853, 10.994], [8.288, 2.269, 6.36], [2.198, 5.504, 11.854], [3.712, 7.326, 10.387], [4.818, 7.177, 12.709], [7.828, 7.968, 10.24], [9.252, 4.658, 5.51], [2.946, 2.609, 7.281], [0.332, 9.541, 5.849], [4.793, 4.627, 11.771], [2.288, 4.052, 7.609], [7.985, 3.82, 6.042], [8.599, 2.178, 8.996], [7.388, 2.327, 10.126], [4.647, 9.438, 7.081], [2.827, 10.402, 9.117], [0.233, 6.815, 5.827], [1.908, 10.267, 7.799], [6.268, 4.406, 8.285], [8.918, 1.454, 7.599], [4.84, 5.424, 5.678], [0.85, 3.006, 13.743], [10.433, 8.205, 8.076], [0.131, 9.944, 12.197], [6.551, 3.693, 9.69], [7.622, 9.087, 7.355], [9.073, 6.933, 10.095], [4.16, 0.255, 6.228], [5.475, 5.844, 8.252], [9.251, 9.118, 12.571], [4.175, 7.852, 6.834], [10.364, 5.351, 6.465], [8.543, 8.26, 6.303], [1.026, 4.237, 6.608], [4.986, 7.888, 11.266], [1.919, 7.998, 12.166], [4.233, 2.712, 5.084], [6.238, 1.117, 10.031], [5.255, 3.833, 5.699], [9.41, 0.297, 17.219], [6.403, 0.718, 23.6], [7.285, 5.622, 19.603], [6.406, 4.217, 23.61], [1.152, 0.716, 23.601], [5.701, 10.083, 17.272], [2.448, 9.458, 23.232], [7.679, 3.698, 19.419], [3.993, 6.097, 19.257], [9.173, 2.465, 21.841], [10.294, 5.731, 15.253], [9.147, 3.814, 16.768], [2.303, 8.225, 15.6], [8.845, 7.717, 23.653], [6.451, 5.964, 21.648], [1.752, 2.74, 19.636], [5.445, 7.442, 19.973], [6.448, 9.467, 21.643], [0.724, 5.99, 19.527], [9.606, 8.172, 17.033], [2.506, 0.935, 19.8], [2.425, 7.236, 19.667], [6.452, 2.474, 21.646], [7.712, 8.813, 18.765], [9.096, 6.269, 16.953], [1.2, 5.962, 21.648], [2.45, 2.461, 23.234], [6.404, 7.718, 23.602], [6.014, 2.478, 19.405], [5.445, 8.152, 15.579], [7.7, 9.464, 23.227], [3.92, 9.46, 21.841], [10.286, 0.715, 22.127], [7.7, 2.463, 23.231], [5.109, 0.778, 20.103], [7.7, 5.964, 23.234], [2.449, 5.959, 23.236], [10.285, 7.714, 22.128], [3.593, 7.711, 23.659], [3.935, 8.649, 16.75], [3.598, 4.21, 23.66], [1.687, 3.932, 14.787], [5.034, 7.712, 22.131], [10.123, 0.656, 19.938], [3.922, 5.962, 21.848], [0.544, 3.998, 16.489], [1.152, 7.711, 23.604], [10.289, 4.215, 22.131], [5.271, 4.492, 19.944], [2.284, 9.477, 19.755], [8.845, 0.712, 23.652], [9.172, 9.466, 21.835], [6.986, 5.906, 17.694], [3.593, 0.706, 23.654], [1.202, 2.471, 21.647], [3.991, 9.131, 18.775], [0.074, 4.012, 20.016], [-0.052, 7.9, 20.039], [5.984, 9.63, 19.295], [5.039, 4.214, 22.135], [2.598, 4.546, 19.415], [4.961, 1.232, 16.241], [0.784, 5.634, 17.547], [3.925, 2.464, 21.847], [1.198, 9.462, 21.645], [8.848, 4.212, 23.654], [5.034, 0.712, 22.129], [0.951, 2.519, 17.794], [9.626, 9.438, 18.821], [1.156, 4.214, 23.609], [7.316, 1.06, 18.94], [9.173, 5.964, 21.844], [6.686, 1.11, 15.216], [8.318, 1.848, 13.787], [1.163, 9.48, 18.186], [5.111, 2.607, 17.612], [9.59, 7.601, 12.945], [9.153, 6.029, 19.026], [2.01, 6.412, 14.32], [0.983, 10.29, 16.049], [3.094, 3.662, 10.99], [4.132, 6.565, 17.348], [8.802, 5.771, 13.662], [10.068, 3.787, 13.148], [9.144, 2.204, 18.561], [5.812, 6.066, 15.834], [4.164, 5.406, 14.366], [7.882, 6.811, 15.404], [6.615, 5.293, 13.638], [3.278, 0.064, 16.418], [0.259, 1.74, 14.576], [7.598, 9.311, 16.029]]}, "notes_on_the_results": {"known_limit": "Where our DFT code holds a lanthanide's 4f shell in the core, it uses pslibrary's PAW files with an added f projector. That projector was set by agreement with VASP, so a repeat in VASP isn't wholly independent. "}, "run_times": ["melt and quench of 2 cells with the learned potential PET-MAD, 64 runs (164 atoms): 2,774 to 5,912 s each on 4 vCPUs (AMD EPYC, Intel Xeon).", "r²SCAN relaxation in our DFT code, 128 runs (164 atoms): 111 to 2,070 s each on 16 vCPUs (AMD EPYC, Intel Xeon).", "HSE06 single point in our DFT code, 4 runs (164 atoms): 469 to 1,177 s each on 16 vCPUs (AMD EPYC, Intel Xeon)."]}